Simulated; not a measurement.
{"material": "amorphous Hf₁O₁.₂₂N₀.₅₂ on monolayer WSe₂", "family": "amorphous insulators on monolayer channels", "design": {"channel": "WSe2", "host": "Hf", "guest": null, "share": 0.1, "nitrogen": 0.3}, "what": "one periodic stack of amorphous Hf₁O₁.₂₂N₀.₅₂ and monolayer WSe₂, with two interfaces", "formula": "Hf44W12H8N24O56Se24", "method": "A stack is periodic, with one perfect trigonal prismatic sheet of 12 formula units between the two faces of a film of the insulator. The film was melted and quenched alone by the learned potential PET-MAD, with every mass set to 25 u, and four hydrogens on each face, which extra anions balance (two H₂O in an oxide). Restraints kept it within 21 Å, the anions apart, and each hydrogen on an anion near its face. That potential, with D3's dispersion, laid the sheet on the film and set the stack's height. Then r²SCAN+rVV10 relaxed its atoms for up to about eight steps at Γ, and r²SCAN at one other k-point lined up the sheet and the film's middle by the potentials at their atoms. The insulator's edges are medians over 6 cells of the glass alone, which PET-MAD quenched and r²SCAN relaxed. They are from PBE0 with 1/ε∞ of exact exchange, in one snapshot of PET-MAD's zero-point and 300 K vibrations. The sheet is cut from the 2H crystal, as r²SCAN+rVV10 relaxes that. Its edges are the free sheet's in HSE06, each moved as spin–orbit coupling moves r²SCAN's. The code is our DFT code, but for the crystal, the spin–orbit shifts and the glass's ε∞, which are VASP's.", "check_against_measurements": {"summary": "This method failed its check, against 20 barriers for holes by photoemission on MoS₂ and WS₂ of one or more layers. A change of insulator was 1.31 eV off (root mean square), where 0.5 was allowed and predicting no change gives 1.28. The values were 1.0 eV off, and the worst, one each of TiO₂ and ZnO, 2.5 eV. Three changes of channel on silica were 0.95 eV off, against 0.57. Six conduction edges by internal photoemission were from 0.4 eV too low to 1.4 eV too high. These figures are from before hydrogen was tethered to the anions in the melt. The channel's gap, which the barrier for electrons subtracts, is unchecked, as are the density, the permittivity and the bonds.", "properties": {}}, "caveats": ["The barriers rest on the dipoles of the film's faces, which the potential and the assumed amount of hydrogen set, and the standard errors leave that out. The potential feels no long-range field, and nothing keeps a film unpolarised. So a stack's barriers are for the film's middle, between faces whose own can differ by 2 eV. An insulator that is grown on a sheet may meet it quite differently, and its screening of the sheet's gap isn't included.", "A stack has a gap if r²SCAN gives it over 0.3 eV at its one k-point. The others are averaged in, and the mean is unsound if they are the majority.", "By our own rule, a cell is partly crystallised if its cations' strongest Bragg peak is over half a perfect crystal's. Glassy ones have 0.15 to 0.4 of it, and some lie between.", "The hybrid's gaps of these glasses can miss those of real films by about 2 eV either way. Silica's is 9.9 eV against a measured 8.9 (Afanas'ev and Stesmans, 2000).", "The quick quench leaves defects in some films, such as molecules of water, or silicon with under four anions."], "this_stack": {"electron_barrier_ev": 1.099, "hole_barrier_ev": 1.447, "r2scan_gap_at_one_k_point_ev": 1.83}, "mean_of_all_stacks": {"electron_barrier_ev": 1.164, "hole_barrier_ev": 1.382, "percent_with_a_gap": 100.0}, "partly_crystallised": false, "strongest_bragg_peak_of_the_cations": 0.251, "closest_pair_across_without_hydrogen": {"atoms": "Se–O", "angstrom": 2.94}, "hydrogens_on_no_anion": 0, "oxygens_with_two_or_more_hydrogens": 0, "quench_ps": 13.8, "structure_from_learned_potential": {"lattice_angstrom": [[11.424, 0.0, 0.0], [-5.712, 9.894, 0.0], [0.0, 0.0, 22.748]], "sites_fractional": [["W", 0.2133, 0.6856, 0.072], ["Se", 0.886, 0.3575, 0.0007], ["Se", 0.8803, 0.355, 0.145], ["W", 0.3805, 0.0231, 0.0699], ["Se", 0.0479, 0.6869, 0.9978], ["Se", 0.0472, 0.6869, 0.1433], ["W", 0.2144, 0.1883, 0.0709], ["Se", 0.8805, 0.855, 0.9976], ["Se", 0.8805, 0.8559, 0.1432], ["W", 0.3813, 0.5214, 0.0721], ["Se", 0.0483, 0.1897, 0.998], ["Se", 0.0484, 0.1868, 0.145], ["W", 0.5503, 0.8556, 0.071], ["Se", 0.2147, 0.5203, 0.999], ["Se", 0.2162, 0.5225, 0.1462], ["W", 0.548, 0.357, 0.0708], ["Se", 0.213, 0.021, 0.997], ["Se", 0.2133, 0.0205, 0.1429], ["W", 0.7137, 0.6881, 0.0708], ["Se", 0.3808, 0.3559, 0.9978], ["Se", 0.3812, 0.3538, 0.1448], ["W", 0.8817, 0.0231, 0.0708], ["Se", 0.547, 0.6876, 0.9978], ["Se", 0.5486, 0.6898, 0.1445], ["W", 0.7156, 0.1893, 0.0709], ["Se", 0.3793, 0.8515, 0.9998], ["Se", 0.3837, 0.8575, 0.1428], ["W", 0.8803, 0.5221, 0.0715], ["Se", 0.5505, 0.1925, 0.9972], ["Se", 0.5472, 0.1888, 0.1429], ["W", 0.0471, 0.8543, 0.0703], ["Se", 0.7152, 0.5226, 0.9975], ["Se", 0.7136, 0.5222, 0.1444], ["W", 0.0503, 0.3553, 0.073], ["Se", 0.7153, 0.0228, 0.9977], ["Se", 0.7153, 0.0229, 0.1439], ["Hf", 0.7974, 0.1399, 0.8045], ["O", 0.0242, 0.302, 0.6654], ["Hf", 0.3157, 0.1583, 0.3276], ["O", 0.0064, 0.1743, 0.5321], ["N", 0.8006, 0.9863, 0.8494], ["O", 0.27, 0.984, 0.5914], ["O", 0.1495, 0.5551, 0.8586], ["O", 0.0686, 0.7506, 0.6537], ["O", 0.4336, 0.2182, 0.7084], ["N", 0.5255, 0.9692, 0.6324], ["Hf", 0.1683, 0.5871, 0.5346], ["Hf", 0.7694, 0.5765, 0.7724], ["Hf", 0.9317, 0.2906, 0.4508], ["O", 0.0762, 0.0211, 0.4756], ["Hf", 0.272, 0.0973, 0.7734], ["N", 0.8874, 0.762, 0.723], ["Hf", 0.451, 0.9275, 0.4276], ["Hf", 0.5648, 0.7847, 0.3378], ["Hf", 0.1278, 0.2803, 0.5996], ["Hf", 0.938, 0.6538, 0.5765], ["O", 0.519, 0.3271, 0.3334], ["Hf", 0.5822, 0.2109, 0.8553], ["Hf", 0.0995, 0.3101, 0.3269], ["O", 0.0078, 0.8776, 0.5744], ["N", 0.2301, 0.7995, 0.2609], ["O", 0.6469, 0.583, 0.4053], ["O", 0.9527, 0.6102, 0.8044], ["O", 0.0157, 0.2802, 0.8019], ["Hf", 0.9877, 0.4455, 0.8128], ["O", 0.9298, 0.7725, 0.4056], ["Hf", 0.4048, 0.4061, 0.7082], ["Hf", 0.5438, 0.6763, 0.7896], ["Hf", 0.4826, 0.7977, 0.5559], ["Hf", 0.2616, 0.5971, 0.6909], ["O", 0.0914, 0.7353, 0.5119], ["Hf", 0.7532, 0.0914, 0.3255], ["O", 0.8003, 0.2467, 0.5128], ["O", 0.7819, 0.4717, 0.6942], ["O", 0.1242, 0.4994, 0.3121], ["N", 0.597, 0.6262, 0.2938], ["Hf", 0.9209, 0.4122, 0.6664], ["N", 0.2994, 0.7033, 0.6047], ["O", 0.792, 0.8463, 0.487], ["Hf", 0.1754, 0.9363, 0.5132], ["Hf", 0.0398, 0.9189, 0.6658], ["O", 0.359, 0.5446, 0.75], ["Hf", 0.6525, 0.1336, 0.5663], ["O", 0.9383, 0.1544, 0.2918], ["Hf", 0.6936, 0.324, 0.3551], ["Hf", 0.8934, 0.9705, 0.5496], ["O", 0.8309, 0.5795, 0.497], ["O", 0.5784, 0.9075, 0.2734], ["N", 0.5874, 0.0992, 0.7818], ["O", 0.6469, 0.3715, 0.7974], ["N", 0.2174, 0.4292, 0.5298], ["N", 0.329, 0.7249, 0.4762], ["O", 0.5155, 0.2018, 0.5636], ["N", 0.5921, 0.5514, 0.7283], ["O", 0.0406, 0.5018, 0.4575], ["Hf", 0.9479, 0.6102, 0.4251], ["Hf", 0.1078, 0.7398, 0.7466], ["O", 0.3804, 0.7897, 0.3539], ["O", 0.5432, 0.9706, 0.5109], ["Hf", 0.4628, 0.4692, 0.3414], ["N", 0.9453, 0.742, 0.2695], ["Hf", 0.7064, 0.7005, 0.6648], ["N", 0.6545, 0.8178, 0.7333], ["Hf", 0.6866, 0.6361, 0.4887], ["O", 0.7225, 0.6992, 0.8239], ["N", 0.3178, 0.7832, 0.7267], ["Hf", 0.3526, 0.1833, 0.6147], ["Hf", 0.775, 0.6753, 0.3328], ["Hf", 0.4226, 0.9586, 0.2888], ["O", 0.3506, 0.0294, 0.4736], ["O", 0.1179, 0.0279, 0.3462], ["N", 0.0784, 0.541, 0.726], ["O", 0.4498, 0.7577, 0.8349], ["O", 0.7533, 0.642, 0.5895], ["O", 0.4737, 0.3905, 0.6269], ["O", 0.3302, 0.2528, 0.4217], ["O", 0.8534, 0.9087, 0.6395], ["N", 0.1508, 0.1433, 0.6519], ["O", 0.5368, 0.4399, 0.506], ["O", 0.4946, 0.0083, 0.8845], ["Hf", 0.9615, 0.9631, 0.3954], ["Hf", 0.6953, 0.961, 0.6658], ["O", 0.8337, 0.3124, 0.7505], ["O", 0.6178, 0.2719, 0.4352], ["O", 0.7898, 0.8639, 0.3453], ["N", 0.8366, 0.2653, 0.3774], ["Hf", 0.6426, 0.2677, 0.7207], ["N", 0.2885, 0.2424, 0.5433], ["O", 0.7311, 0.2344, 0.6467], ["Hf", 0.0575, 0.1957, 0.7331], ["N", 0.8472, 0.527, 0.3478], ["O", 0.9936, 0.1545, 0.4154], ["O", 0.356, 0.0824, 0.259], ["O", 0.3934, 0.1702, 0.8403], ["N", 0.641, 0.1703, 0.2899], ["O", 0.2243, 0.9581, 0.7053], ["Hf", 0.249, 0.6095, 0.4007], ["O", 0.4005, 0.0303, 0.3655], ["O", 0.2584, 0.2695, 0.7638], ["O", 0.0573, 0.0188, 0.7644], ["Hf", 0.3281, 0.8779, 0.6475], ["N", 0.628, 0.9586, 0.3914], ["N", 0.8508, 0.0656, 0.7311], ["O", 0.4163, 0.5992, 0.3816], ["O", 0.2346, 0.8901, 0.8092], ["Hf", 0.4174, 0.8982, 0.8044], ["O", 0.5234, 0.6528, 0.5229], ["Hf", 0.4648, 0.2431, 0.4803], ["O", 0.1636, 0.3905, 0.4121], ["O", 0.7601, 0.0258, 0.5806], ["N", 0.2757, 0.3187, 0.3072], ["Hf", 0.8424, 0.8977, 0.78], ["O", 0.5886, 0.7649, 0.6238], ["N", 0.8038, 0.2922, 0.8656], ["N", 0.9933, 0.512, 0.5892], ["O", 0.126, 0.6983, 0.3789], ["Hf", 0.0672, 0.6421, 0.2973], ["Hf", 0.4093, 0.4651, 0.5591], ["Hf", 0.1777, 0.2494, 0.4679], ["O", 0.2989, 0.4536, 0.6436], ["H", 0.0076, 0.8443, 0.2671], ["H", 0.1989, 0.8509, 0.2345], ["H", 0.9037, 0.7152, 0.2286], ["H", 0.649, 0.2019, 0.2474], ["H", 0.4503, 0.9663, 0.9212], ["H", 0.7827, 0.9555, 0.8918], ["H", 0.8337, 0.2806, 0.9065], ["H", 0.2467, 0.6007, 0.8605]]}, "structure_after_r2scan": {"lattice_angstrom": [[11.424, 0.0, 0.0], [-5.712, 9.894, 0.0], [0.0, 0.0, 22.748]], "sites_fractional": [["W", 0.2325, 0.7375, 0.0725], ["Se", 0.9047, 0.4096, 0.9992], ["Se", 0.9019, 0.41, 0.1451], ["W", 0.4002, 0.0767, 0.0711], ["Se", 0.0691, 0.7411, 0.997], ["Se", 0.0661, 0.7412, 0.1422], ["W", 0.2349, 0.2418, 0.0705], ["Se", 0.9014, 0.9095, 0.9975], ["Se", 0.902, 0.9086, 0.1442], ["W", 0.4027, 0.5761, 0.0718], ["Se", 0.068, 0.2428, 0.9976], ["Se", 0.07, 0.2419, 0.1454], ["W", 0.5715, 0.9087, 0.0725], ["Se", 0.2357, 0.5746, 0.9985], ["Se", 0.2366, 0.5748, 0.1467], ["W", 0.5683, 0.4087, 0.0696], ["Se", 0.2349, 0.0759, 0.9963], ["Se", 0.2334, 0.0756, 0.1442], ["W", 0.7343, 0.7414, 0.0707], ["Se", 0.401, 0.4098, 0.997], ["Se", 0.4025, 0.4077, 0.1443], ["W", 0.9022, 0.0764, 0.0716], ["Se", 0.5682, 0.7426, 0.9975], ["Se", 0.57, 0.7416, 0.1458], ["W", 0.7353, 0.2413, 0.0713], ["Se", 0.3989, 0.9041, 0.0026], ["Se", 0.4028, 0.9098, 0.1445], ["W", 0.9, 0.5752, 0.0702], ["Se", 0.5692, 0.2408, 0.9962], ["Se", 0.5675, 0.2428, 0.1437], ["W", 0.069, 0.9098, 0.0699], ["Se", 0.7349, 0.576, 0.9962], ["Se", 0.7326, 0.5736, 0.1436], ["W", 0.0708, 0.4093, 0.0723], ["Se", 0.7355, 0.0745, 0.9983], ["Se", 0.7367, 0.0764, 0.1458], ["Hf", 0.7969, 0.1298, 0.8055], ["O", 0.0238, 0.2883, 0.6677], ["Hf", 0.3043, 0.1383, 0.3277], ["O", 0.9968, 0.1494, 0.54], ["N", 0.7973, 0.974, 0.8508], ["O", 0.2614, 0.9698, 0.5926], ["O", 0.1492, 0.5458, 0.8573], ["O", 0.0654, 0.737, 0.6535], ["O", 0.4313, 0.2045, 0.7082], ["N", 0.5232, 0.9617, 0.6349], ["Hf", 0.1673, 0.5738, 0.5346], ["Hf", 0.7668, 0.5631, 0.7712], ["Hf", 0.9241, 0.2758, 0.4486], ["O", 0.0706, 0.0058, 0.4769], ["Hf", 0.2691, 0.0851, 0.7732], ["N", 0.8841, 0.7499, 0.7224], ["Hf", 0.4399, 0.9116, 0.4283], ["Hf", 0.5551, 0.7676, 0.3374], ["Hf", 0.1254, 0.2642, 0.6013], ["Hf", 0.9334, 0.638, 0.5765], ["O", 0.507, 0.3059, 0.3343], ["Hf", 0.5787, 0.2008, 0.8523], ["Hf", 0.096, 0.2977, 0.3214], ["O", 0.9993, 0.8614, 0.5749], ["N", 0.2233, 0.7789, 0.2597], ["O", 0.6406, 0.5669, 0.4045], ["O", 0.9495, 0.5985, 0.8038], ["O", 0.013, 0.2692, 0.8031], ["Hf", 0.9851, 0.4348, 0.8133], ["O", 0.9268, 0.758, 0.4041], ["Hf", 0.4029, 0.3936, 0.7078], ["Hf", 0.5416, 0.6622, 0.7905], ["Hf", 0.4904, 0.7922, 0.5566], ["Hf", 0.2606, 0.5842, 0.6906], ["O", 0.0852, 0.7201, 0.512], ["Hf", 0.7447, 0.0749, 0.3252], ["O", 0.7983, 0.2297, 0.5138], ["O", 0.7791, 0.457, 0.692], ["O", 0.1133, 0.4808, 0.3059], ["N", 0.5894, 0.6091, 0.2931], ["Hf", 0.921, 0.3989, 0.6667], ["N", 0.3025, 0.6935, 0.6035], ["O", 0.7916, 0.829, 0.4824], ["Hf", 0.1674, 0.9207, 0.5142], ["Hf", 0.0367, 0.9054, 0.665], ["O", 0.3582, 0.5327, 0.7493], ["Hf", 0.6459, 0.1197, 0.5652], ["O", 0.9311, 0.1352, 0.2935], ["Hf", 0.6849, 0.309, 0.3548], ["Hf", 0.8802, 0.9491, 0.549], ["O", 0.8255, 0.5632, 0.497], ["O", 0.5709, 0.8905, 0.2727], ["N", 0.5876, 0.0882, 0.7796], ["O", 0.6431, 0.3581, 0.7946], ["N", 0.2098, 0.4113, 0.528], ["N", 0.3242, 0.71, 0.475], ["O", 0.512, 0.1893, 0.5633], ["N", 0.5899, 0.5401, 0.7283], ["O", 0.0397, 0.4893, 0.4559], ["Hf", 0.9436, 0.5965, 0.4248], ["Hf", 0.1066, 0.7282, 0.7468], ["O", 0.3714, 0.7709, 0.3537], ["O", 0.5278, 0.9596, 0.5109], ["Hf", 0.4546, 0.4508, 0.3403], ["N", 0.9394, 0.7294, 0.2691], ["Hf", 0.7011, 0.6878, 0.6645], ["N", 0.6508, 0.8071, 0.7353], ["Hf", 0.6812, 0.6184, 0.4878], ["O", 0.7204, 0.685, 0.8243], ["N", 0.3148, 0.7703, 0.7258], ["Hf", 0.3503, 0.1705, 0.6149], ["Hf", 0.7683, 0.662, 0.3318], ["Hf", 0.4131, 0.9395, 0.2897], ["O", 0.3401, 0.0149, 0.4737], ["O", 0.1067, 0.0216, 0.3504], ["N", 0.0775, 0.5297, 0.7264], ["O", 0.444, 0.7419, 0.8344], ["O", 0.7503, 0.6332, 0.5892], ["O", 0.4707, 0.3791, 0.6262], ["O", 0.321, 0.2394, 0.4223], ["O", 0.8474, 0.8996, 0.6399], ["N", 0.1527, 0.1319, 0.6551], ["O", 0.5309, 0.4254, 0.5056], ["O", 0.5017, 0.0018, 0.8821], ["Hf", 0.9458, 0.9443, 0.399], ["Hf", 0.692, 0.9491, 0.668], ["O", 0.8322, 0.3018, 0.7508], ["O", 0.6078, 0.254, 0.4349], ["O", 0.7768, 0.8469, 0.3467], ["N", 0.8252, 0.2487, 0.3764], ["Hf", 0.641, 0.2527, 0.7177], ["N", 0.2832, 0.2281, 0.544], ["O", 0.7346, 0.2159, 0.6465], ["Hf", 0.0572, 0.184, 0.7354], ["N", 0.8407, 0.513, 0.348], ["O", 0.9663, 0.1258, 0.4259], ["O", 0.3418, 0.0595, 0.2593], ["O", 0.3896, 0.1581, 0.8409], ["N", 0.6292, 0.1523, 0.2902], ["O", 0.218, 0.9422, 0.7065], ["Hf", 0.2422, 0.593, 0.4011], ["O", 0.3836, 0.0094, 0.3656], ["O", 0.2585, 0.259, 0.765], ["O", 0.0555, 0.0074, 0.7675], ["Hf", 0.3252, 0.865, 0.6468], ["N", 0.6159, 0.9428, 0.3906], ["N", 0.8497, 0.0522, 0.7337], ["O", 0.4064, 0.5789, 0.3806], ["O", 0.2372, 0.8784, 0.8095], ["Hf", 0.4178, 0.8853, 0.8026], ["O", 0.5228, 0.6421, 0.5238], ["Hf", 0.4558, 0.2279, 0.4802], ["O", 0.1457, 0.3625, 0.4078], ["O", 0.7247, 0.979, 0.5742], ["N", 0.2707, 0.3033, 0.3038], ["Hf", 0.8405, 0.8847, 0.7823], ["O", 0.5771, 0.7462, 0.6285], ["N", 0.8007, 0.2836, 0.866], ["N", 0.9927, 0.4983, 0.5895], ["O", 0.1199, 0.6803, 0.3772], ["Hf", 0.0578, 0.6237, 0.2966], ["Hf", 0.4041, 0.4529, 0.5582], ["Hf", 0.1655, 0.2288, 0.4684], ["O", 0.2964, 0.4411, 0.6426], ["H", 0.0051, 0.8314, 0.2707], ["H", 0.1942, 0.8349, 0.2352], ["H", 0.9009, 0.7127, 0.2276], ["H", 0.6274, 0.1832, 0.2483], ["H", 0.4515, 0.9643, 0.9181], ["H", 0.7676, 0.9398, 0.8923], ["H", 0.8293, 0.2733, 0.9074], ["H", 0.2467, 0.5932, 0.8594]]}, "definitions": "The barrier for holes is the channel's valence edge less the insulator's, and that for electrons is the insulator's conduction edge less the channel's. By our own rule, the glass's valence edge passes over one filled level for every 20 anions, which in oxides usually puts it 0.2 to 0.7 eV under the highest, and with nitrogen can put it further. Its conduction edge passes over up to as many empty levels that are spread over fewer than ten atoms.", "run_times": ["r²SCAN and HSE06 on the channel in our DFT code, 2 runs (3 to 12 atoms): 24 to 45 s each on 16 vCPUs (AMD EPYC, Intel Xeon).", "melt, quench and vibrations of the glass with PET-MAD, 6 runs (104 atoms): 945 to 2,884 s each on 4 vCPUs (AMD EPYC, Intel Xeon).", "r²SCAN relaxation of the glass in our DFT code, 6 runs (104 atoms): 218 to 362 s each on 16 vCPUs (AMD EPYC, Intel Xeon).", "levels of the glass in our DFT code, once with HSE06 and twice with dielectric-dependent PBE0, 6 runs (104 atoms): 527 to 971 s each on 16 vCPUs (AMD EPYC, Intel Xeon).", "melt and quench of the film with PET-MAD, 16 runs (132 atoms): 1,892 to 2,523 s each on 4 vCPUs (AMD EPYC).", "relaxation of the sheet on the film with PET-MAD and D3, 16 runs (168 atoms): 308 to 618 s each on 4 vCPUs (AMD EPYC, Intel Xeon).", "r²SCAN+rVV10 relaxation of the stack in our DFT code, 16 runs (168 atoms): 92 to 351 s each on 16 vCPUs (AMD EPYC, Intel Xeon)."]}